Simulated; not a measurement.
{"material": "amorphous Sb₂₀Se₆₇Te₁₃", "family": "infrared chalcogenide glasses", "design": {"base": "Se", "second": "Te", "second_percent": 13, "third": "Sb", "third_percent": 20, "fourth": null, "fourth_percent": 0}, "nominal_atomic_percent": {"Sb": 20.0, "Se": 67.0, "Te": 13.0}, "method": "One cell of this glass. A learned potential (a NEP) made a melt of about 100 atoms at 1400 K. The DFT code then cooled it on r²SCAN+rVV10's own forces, from 1200 to 300 K at 14 K/ps under 0.3 GPa, at Γ, with large-core PAW datasets, a cutoff of 300 eV, a smearing of 0.15 eV, steps of 10 fs and a loose convergence of the electrons. It then relaxed the atoms and the volume at 0 K, with its usual datasets. One cell's values scatter about the glass's. The load was chosen to bring six trial glasses near their measured densities when a learned potential cooled them. So fast a quench leaves more disorder than a real glass has, and the composition may really crystallise or unmix. The DFT code calculated the cells in r²SCAN+rVV10 at Γ, without spin. A cell counts as relaxed if no force is over 0.15 eV/Å. A learned potential proposes how the ions follow a strain or a field, and directions in which it slides are pinned. That can leave one cell's modulus a fifth too high. The moduli are Voigt's averages, an upper bound. Neighbours are counted within 0.4 Å of the sum of their covalent radii but not across four-membered rings, and their means are over the atoms. The mean bond length averages each kind of bond's median. The formation energy is from the elements' crystals, in the same build and at the same cutoff but on their own k-meshes, with no correction. The electrons' responses are plain r²SCAN's. ε∞ and the Born charges are by perturbation theory, on a shifted 2×2×2 mesh. The spectrum is the DFT code's, of independent electrons on a 2×2×2 mesh, with the empty bands raised by HSE06's shift. Tauc's line is fitted where α is 100,000 to 400,000 per cm. The index is at 1550 nm, from that spectrum alone. The index leaves out the defects' absorption, below the Tauc gap or under 0.25 eV in r²SCAN. From that cut up to the foot of the range of Tauc's fit, or to 0.2 eV above the cut if that is higher, ε₂ is capped by a curve of Tauc's form, (1 − cut/E)², which is scaled to meet the spectrum there, so that ε₂ falls to zero with no step. That shape is a choice. The cut, and the share of ε₂ that the cap keeps, are the whole glass's. A nearly gapless cell's index can be a fifth from the others'.", "check_against_measurements": "None of these values has been checked against measurements.", "atoms_in_the_cell": {"Sb": 20, "Se": 67, "Te": 13}, "density_g_per_cm3": 4.768, "youngs_modulus_gpa": null, "mean_coordination": 2.22, "mean_bond_length_angstrom": 2.563, "formation_energy_ev_per_atom": -0.03, "static_dielectric_constant": 17.042, "refractive_index": 3.064, "tauc_gap_ev": 1.29, "bulk_modulus_gpa": null, "shear_modulus_gpa": null, "electronic_dielectric_constant": 9.193, "hse06_gap_between_levels_at_gamma_ev": 1.301, "failures": [], "structure_relaxed_by_dft": {"cubic_cell_side_angstrom": 14.841, "positions_angstrom": {"Sb": [[7.224, 8.084, 13.814], [8.551, 2.553, 12.067], [2.695, 0.862, 1.374], [6.521, 9.61, 6.601], [9.134, 4.787, 9.314], [5.403, 6.676, 9.217], [11.445, 8.803, 8.558], [13.342, 7.029, 0.773], [10.276, 1.08, 6.751], [9.483, 3.321, 3.155], [1.708, 12.373, 4.542], [14.593, 6.781, 8.258], [7.323, 3.449, 5.821], [3.134, 9.567, 14.135], [11.346, 7.031, 11.887], [4.53, 12.176, 2.398], [1.213, 4.209, 2.793], [14.468, 10.63, 1.719], [4.615, 1.618, 10.783], [10.283, 10.079, 4.746]], "Se": [[10.257, 12.25, 6.244], [11.28, 12.695, 2.793], [0.789, 1.283, 3.847], [2.335, 1.966, 11.965], [7.672, 12.611, 11.937], [7.889, 5.264, 4.021], [0.005, 13.252, 13.654], [3.816, 9.163, 11.655], [4.761, 13.986, 4.306], [12.098, 6.467, 7.647], [2.499, 0.383, 7.19], [4.476, 4.034, 4.599], [4.802, 1.047, 2.869], [4.514, 6.434, 5.182], [13.535, 4.593, 5.23], [3.684, 12.839, 9.198], [8.324, 7.845, 1.355], [1.054, 1.924, 6.146], [0.57, 6.832, 2.259], [14.344, 0.664, 13.72], [11.9, 1.26, 4.777], [12.291, 1.139, 8.607], [0.988, 0.651, 10.534], [14.664, 10.033, 13.533], [7.944, 1.471, 4.193], [14.366, 10.978, 4.388], [6.003, 9.216, 9.141], [13.77, 4.279, 12.551], [2.153, 7.888, 10.539], [4.146, 14.428, 14.266], [14.383, 3.468, 0.955], [10.758, 2.026, 0.629], [11.211, 2.268, 11.893], [10.855, 11.181, 13.822], [0.69, 5.771, 13.063], [12.377, 9.147, 1.894], [2.126, 13.029, 1.769], [4.23, 3.318, 8.856], [6.054, 0.869, 13.978], [8.054, 2.354, 9.541], [11.986, 6.201, 4.393], [0.563, 5.816, 5.932], [8.392, 5.144, 11.881], [8.472, 14.083, 10.284], [12.559, 5.048, 10.662], [5.425, 2.919, 12.899], [8.688, 3.32, 0.691], [11.589, 5.64, 2.165], [9.312, 8.414, 6.444], [14.681, 9.159, 7.164], [2.285, 5.666, 11.334], [6.951, 8.769, 3.0], [9.569, 7.75, 10.112], [3.5, 7.23, 0.292], [10.186, 14.723, 0.045], [7.338, 5.931, 7.712], [5.275, 6.358, 13.858], [13.081, 12.324, 8.865], [5.119, 11.897, 6.428], [3.578, 6.783, 7.271], [13.003, 8.695, 10.798], [3.188, 3.808, 1.049], [9.966, 3.645, 6.597], [7.951, 10.803, 3.647], [3.226, 10.379, 3.747], [7.127, 13.382, 8.402], [12.949, 12.734, 1.124]], "Te": [[12.714, 13.64, 4.752], [9.324, 10.676, 11.825], [8.481, 11.258, 7.919], [4.793, 1.486, 7.173], [13.848, 0.999, 1.46], [14.046, 14.491, 7.631], [5.808, 10.442, 14.247], [10.894, 14.662, 12.33], [5.409, 4.64, 2.306], [1.934, 13.139, 10.994], [13.05, 11.567, 12.46], [2.8, 11.169, 7.356], [0.256, 10.828, 9.13]]}}, "notes_on_the_results": {"why_null": "Values of youngs_modulus_gpa, bulk_modulus_gpa and shear_modulus_gpa that aren't known to be sound are left out."}, "run_times": ["melt and quench on a learned NEP in LAMMPS, and an anneal on PET-MAD-S 1.6, of which only 4 hot melts are used here, 6 runs (100 atoms): 1,328 to 1,638 s each on 4 vCPUs (AMD EPYC).", "r²SCAN+rVV10 dynamics in the DFT code, for one of a quench's four stages, 16 runs (100 atoms): 180 to 339 s each on one H100.", "r²SCAN+rVV10 relaxation, 4 runs (100 atoms): 163 to 413 s each on 8 vCPUs (AMD EPYC, Intel Xeon).", "r²SCAN optical spectrum and HSE06 levels in the DFT code, 4 runs (100 atoms): 168 to 521 s each on 16 vCPUs (AMD EPYC, Intel Xeon).", "r²SCAN+rVV10 elastic constants in the DFT code, with the ions' moves proposed by the learned potential PET-MAD-S 1.6, 4 runs (100 atoms): 179 to 262 s each on 16 vCPUs (AMD EPYC).", "r²SCAN response to a field in the DFT code, 4 runs (100 atoms): 22 to 30 s each on one H100.", "r²SCAN+rVV10 force constants in the DFT code, along moves proposed by the learned potential PET-MAD-S 1.6, 4 runs (100 atoms): 153 to 281 s each on 16 vCPUs (AMD EPYC, Intel Xeon)."]}